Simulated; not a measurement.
{"step": "CH3CCHCCH2* → CH2CCHCCH2* + H*", "face": "RhAl(110)", "about": "Part of a network of reactions for the thermal atomic layer deposition of RhAl on itself. The slab was cut from the crystal at rev-vdW-DF2's lattice (a = 2.990 Å), and is 6.4 Å thick, with its lowest 50% of atoms held and Al and Rh outermost. In rev-vdW-DF2 it had the lowest surface energy of 8 endings of 5 low-index faces that aren't polar, each in its smallest cell, at chemical potentials midway between those of the film's equilibria with its two neighbouring solids. In rev-vdW-DF2's tests of this slab with Cl, CO and an adatom, a finer k-mesh than the energies' moved an energy of adsorption by up to 0.04 eV (2.3%), a wider cell (where the site was the same) by 0.009 eV (0.5%), and more held layers by 0.06 eV (3.7%), where the percentages are of those energies' mean size.", "method": "Plane-wave PAW DFT in our DFT code. rev-vdW-DF2 made the structures and vibrations, from starts that learned potentials proposed, and r²SCAN+rVV10, optB88-vdW and RPBE are single points on those structures. optB88-vdW is close kin to rev-vdW-DF2, so their agreement shows little, and RPBE has no dispersion, so it binds large fragments too weakly. A star marks what is adsorbed. Each fragment is alone in its cell on a clean face, where a film that grows is crowded and rough. Energies are electronic, with no zero-point energy unless they say so. The slab is Al32Rh32, with its lowest 32 atoms held, in a cell of 1.01 nm² by 22.5 Å, with a dipole correction. Its k-mesh is 2×2 shifted for structures and 3×3 for energies, which are extrapolated from a Gaussian smearing of 0.2 eV. Each energy had a search for lower electronic states. rev-vdW-DF2's also tested for a magnet, and the other methods have spin only where it found one. Wavenumbers are with the slab held still, so by the reduced mass the stretch of a bond to one of its atoms is too low, by up to about half where that atom is much the lighter. Reactants and products are each at their lowest found, and apart, from runs that aren't among those timed here. Atoms count as bonded within 1.22 times the sum of their covalent radii plus 0.1 Å, and hollows of different stacking aren't told apart.", "search": "The learned potential PET-MAD began 18 scans and 40 guesses with the bonds half made, and refined the lowest, which it also tried at 24 other places. Another learned potential climbed from 32 copies of the lowest tops. DFT tried 2 of the lowest paths, and a lower one may exist. Moves between sites and conformers are taken to be faster than the step. One calculator jumped between all these structures, which is the likely cause of any warning on its trajectory's energy.", "known_errors": ["Against 15 barriers of small molecules on Ru, Rh, Ir and NiAl, derived from measurements (three are those of functionals that match molecular beams, one of them RPBE), the mean absolute error was 0.41 eV (46% of the mean size) in rev-vdW-DF2, 0.50 (55%) in r²SCAN+rVV10, 0.35 (39%) in optB88-vdW and 0.16 (18%) in RPBE. On average rev-vdW-DF2 put the 7 from the gas 0.56 eV (77%) too low, the 5 splittings on the surface 0.29 eV (31%) too low and the 3 recombinations 0.28 eV (22%) too high. In rev-vdW-DF2, 29 differences between them of over 0.2 eV (0.87 on average) were 58% off, and 86% had the right sign. So rev-vdW-DF2 missed our pass mark (0.2 eV and 25%, with differences under 50% off and 85% right in sign). RPBE met it. Trends between faces are barely tested. No measured case had a halogen, a precursor or a large ligand, or was on Mo or a silicide.", "A random 162 steps were searched again on PET-MAD alone, about three times as hard and from another seed. In rev-vdW-DF2 its top was over 0.1 eV lower (about 14% of a typical barrier) in 24, and that much higher in 11. Only 10 of the lower ones were converged saddles that lead to the products, and those were at most 0.5 eV lower.", "As a test of the program alone, VASP made r²SCAN+rVV10 single points on the same structures for 1099 steps of smaller fragments without spin. Its barriers differed from our DFT code's by a mean 0.004 eV (0.6% of their mean size), and by at most 0.03."], "outcome": "The top is a saddle that was converged on DFT's forces, with a negative curvature along its mode. DFT relaxations from its two sides gave the structures before and after it. Those could stop at 0.05 eV/Å, so either may be a shelf and no true minimum.", "top_above_the_reactants_eV": {"rev-vdW-DF2": 0.4, "r²SCAN+rVV10": 0.41, "optB88-vdW": 0.47, "RPBE": 0.47, "range": "0.07 eV, 16% of their mean size (0.07 eV without RPBE)"}, "reaction_energy_eV": {"rev-vdW-DF2": -0.1, "r²SCAN+rVV10": -0.08, "optB88-vdW": -0.05, "RPBE": -0.01, "range": "0.09 eV, of values near zero (0.05 eV without RPBE)", "signs": "too near zero to tell"}, "rates": {"about": "By transition-state theory, at kT/h over the highest in free energy of the top and the two sides, with no tunnelling, diffusion or count of equivalent paths. Where two fragments meet, a constant is per site, and is to be multiplied by both coverages. The adsorbate's atoms vibrate harmonically on a rigid slab, with imaginary modes and those under 50 cm⁻¹ raised to that, which understates the entropy of what is loosely bound.", "°C": [200, 300, 400], "forward": {"rev-vdW-DF2_zero_point_change_to_the_top_eV": -0.11, "rev-vdW-DF2_prefactor_over_the_top_at_300_°C_per_s": "4.3e+12", "log10_rate_constant_per_s": {"rev-vdW-DF2": [9.6, 10.1, 10.5], "r²SCAN+rVV10": [9.4, 10.0, 10.5], "optB88-vdW": [8.8, 9.5, 10.0], "RPBE": [8.8, 9.5, 10.0], "range": [0.8, 0.6, 0.5], "range_without_RPBE": [0.8, 0.6, 0.5]}}, "backward": {"rev-vdW-DF2_zero_point_change_to_the_top_eV": 0.02, "rev-vdW-DF2_prefactor_over_the_top_at_300_°C_per_s": "8.3e+12", "log10_rate_constant_per_s": {"rev-vdW-DF2": [7.4, 8.4, 9.1], "r²SCAN+rVV10": [7.5, 8.4, 9.1], "optB88-vdW": [7.2, 8.2, 9.0], "RPBE": [7.6, 8.6, 9.3], "range": [0.4, 0.4, 0.3], "range_without_RPBE": [0.3, 0.2, 0.1]}}}, "in_rev-vdW-DF2": {"apart": {"CH3CCHCCH2*": "C to 1 Rh (×2); C to 1 Al and 1 Rh (×2); H to 1 Rh", "CH2CCHCCH2*": "C to 1 Rh (×3); C to 1 Al and 1 Rh (×2)", "H*": "H to 1 Al and 2 Rh"}, "along_the_path": {"before": {"eV_against_the_top_on_the_structures_mesh": -0.4, "parting_C8–H9_Å": 1.14, "bonded": "C to 1 Rh (×2); C to 1 Al and 1 Rh (×2); H to 1 Rh"}, "top": {"eV_against_the_top_on_the_structures_mesh": 0.0, "parting_C8–H9_Å": 1.62, "bonded": "C to 1 Rh (×3); C to 1 Al and 1 Rh (×2); H to 1 Rh"}, "after": {"eV_against_the_top_on_the_structures_mesh": -0.44, "parting_C8–H9_Å": 2.58, "bonded": "C to 1 Rh (×3); C to 1 Al and 2 Rh; C to 1 Al and 1 Rh; H to 1 Al and 2 Rh"}}, "at_the_top": {"bonds_to_the_slab_Å": {"C1–Rh(s)": [2.21], "C4–Al(s)": [1.99], "C4–Rh(s)": [2.5], "C5–Rh(s)": [2.2], "C7–Al(s)": [2.0], "C7–Rh(s)": [2.39], "C8–Rh(s)": [2.28], "H9–Rh(s)": [1.63]}, "own_bonds_Å": {"C1–C4": 1.44, "C4–C5": 1.44, "C5–C7": 1.43, "C7–C8": 1.46}, "bader_charge_e": -1.58, "bader_charges_e": {"C1": -0.13, "C4": -0.65, "C5": -0.09, "C7": -0.65, "C8": -0.1}, "work_function_eV": {"clean": 5.05, "with_it": 4.53}, "d_band_centre_of_the_bonded_atoms_when_clean_eV": -1.61, "largest_move_of_a_slab_atom_Å": 0.25, "wavenumbers_cm-1": "787i 114 195 208 307 336 363 371 401 465 491 523 555 701 820 868 908 956 1024 1084 1098 1160 1212 1246 1360 1425 1433 1853 2929 2932 2960 3041 3047", "structure_Å": "C1 0.00 0.00 2.05; H2 0.74 -0.48 2.70; H3 -1.03 -0.22 2.35; C4 0.27 1.33 1.57; C5 1.46 2.04 1.96; H6 2.09 1.59 2.75; C7 1.74 3.39 1.56; C8 2.88 4.10 2.14; H9 4.34 4.31 1.46; H10 2.69 5.12 2.47; H11 3.43 3.53 2.91; Rh(s) 0.20 -0.62 -0.07; Al(s) -0.90 1.98 0.09; Rh(s) 2.04 1.74 -0.15; Al(s) 0.79 4.35 0.09; Rh(s) 3.63 4.26 0.00"}}, "run_times": ["a search for a fragment's poses with the learned potential PET-MAD (75 atoms): 548 s on 16 vCPUs (AMD EPYC).", "a search for a step's saddles with the learned potential PET-MAD (75 atoms): 593 s on 16 vCPUs (AMD EPYC).", "rev-vdW-DF2 search for a saddle and its ends in our DFT code, with the learned potential PET-MAD choosing the steps (75 atoms): 545 s on 16 vCPUs (Intel Xeon).", "rev-vdW-DF2 relaxation of a slab in our DFT code (64 atoms): 21 s on 16 vCPUs (AMD EPYC).", "rev-vdW-DF2 single point on a slab in our DFT code, with a search for lower electronic states, 3 runs (64 to 75 atoms): 12 to 165 s each on 16 vCPUs (AMD EPYC).", "r²SCAN+rVV10 single point on a slab in our DFT code, with a search for lower electronic states, 2 runs (64 to 75 atoms): 55 to 84 s each on 16 vCPUs (AMD EPYC).", "optB88-vdW single point on a slab in our DFT code, with a search for lower electronic states, 2 runs (64 to 75 atoms): 19 to 48 s each on 16 vCPUs (AMD EPYC, Intel Xeon).", "RPBE single point on a slab in our DFT code, with a search for lower electronic states, 2 runs (64 to 75 atoms): 16 to 22 s each on 16 vCPUs (AMD EPYC).", "searches for saddles and their ends with a learned potential, and not DFT (75 atoms): 15 s on one shared H100.", "rev-vdW-DF2 force constants of an adsorbate by finite differences in our DFT code, 2 runs (75 atoms): 293 to 560 s each on 16 vCPUs (AMD EPYC, Intel Xeon)."]}